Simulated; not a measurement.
{"fragment": "NCCN", "formula": "C2N2", "face": "Ir(111)", "about": "Part of a survey of atoms and small clusters of C, B, Si and P, some with N or O, which a precursor or co-reactant might leave in the thermal atomic layer deposition of Ir on itself. The slab was cut from the crystal at rev-vdW-DF2's lattice (a = 3.859 Å), and is 11.1 Å thick, with its lowest 67% of atoms held. In rev-vdW-DF2's tests of this slab with Cl, CO and an adatom, a finer k-mesh than the energies' moved an energy of adsorption by up to 0.02 eV (1.0%), a wider cell (where the site was the same) by 0.05 eV (2.3%), and more held layers by 0.06 eV (2.9%), where the percentages are of those energies' mean size.", "method": "Plane-wave PAW DFT. rev-vdW-DF2 made the structures and vibrations, from starts that learned potentials proposed, and r²SCAN+rVV10, optB88-vdW and RPBE are single points on those structures. optB88-vdW is close kin to rev-vdW-DF2, so their agreement shows little, and RPBE has no dispersion, so it binds large fragments too weakly. A star marks what is adsorbed. Each fragment is alone in its cell on a clean face, where a film that grows is crowded and rough. Energies are electronic, with no zero-point energy unless they say so. The slab is Ir96, with its lowest 64 atoms held, in a cell of 1.03 nm² by 27.5 Å, with a dipole correction. Its k-mesh is 2×2 shifted for structures and 3×3 shifted for energies, which are extrapolated from a Gaussian smearing of 0.2 eV. Each energy had a search for lower electronic states. rev-vdW-DF2's also tested for a magnet, and the other methods have spin only where it found one. Free molecules and solids were relaxed in rev-vdW-DF2 too, in cells and meshes of their own, and each method has one cutoff for them and the slab. Atoms count as bonded within 1.22 times the sum of their covalent radii plus 0.1 Å, and hollows of different stacking aren't told apart. Wavenumbers are with the slab held still, so by the reduced mass the stretch of a bond to one of its atoms is too low, by up to about half where that atom is much the lighter.", "search": "The learned potential PET-MAD relaxed 112 starts, which were made by docking it at random sites. It then tried 64 changes to the lowest. Another learned potential relaxed 144 more starts. DFT relaxed 5 of the proposed structures.", "known_errors": ["Against 9 binding energies of H, O and small molecules on Ru, Rh and Ir, derived from measurements, the mean absolute error was 0.33 eV (29% of the mean size) in rev-vdW-DF2, 0.49 (43%) in r²SCAN+rVV10, 0.33 (29%) in optB88-vdW and 0.29 (25%) in RPBE. In rev-vdW-DF2, all of them were too strong. RPBE's error is mostly that of NH₃ and two alkanes, which it binds too weakly or not at all. In rev-vdW-DF2, 7 differences between them of over 0.2 eV (0.61 on average) were 25% off, and 100% had the right sign. So rev-vdW-DF2 missed our pass mark (0.2 eV and 25%, with differences under 50% off and 85% right in sign). Trends between faces are barely tested. No measured case had a halogen, a precursor or a large ligand, or was on Mo or a compound.", "No measured case had B, Si, P, a bare cluster or a C–C scission, and the error in an energy of formation grows with each atom.", "A random 75 early fragments were searched again, about three times as hard and from another seed. In rev-vdW-DF2 that found a state over 0.1 eV lower (3% of a mean formation energy) in 6 of them, by at most 0.8 eV. The larger ones among them had had about 50 to 65 starts on PET-MAD, where later ones have 112."], "formation_energy_eV": {"reaction": "2 NH3(g) + 2 CH4(g) → NCCN* + 7 H2(g)", "rev-vdW-DF2": 5.25, "r²SCAN+rVV10": 5.77, "optB88-vdW": 5.14, "RPBE": 6.18, "range": "1.04 eV, 19% of their mean size (0.63 eV without RPBE)", "signs": "agree"}, "in_rev-vdW-DF2": {"bonded": "N to 2 Ir; C to 2 Ir", "bonds_to_the_slab_Å": {"N1–Ir(s)": [2.01, 2.16], "C2–Ir(s)": [2.03, 2.19]}, "own_bonds_Å": {"N1–C2": 1.36, "C2–C3": 1.42, "C3–N4": 1.17}, "bader_charge_e": -0.68, "bader_charges_e": {"N1": -0.82, "C2": 0.3, "C3": 0.88, "N4": -1.04}, "work_function_eV": {"clean": 5.75, "with_it": 6.38}, "d_band_centre_of_the_bonded_atoms_when_clean_eV": -2.13, "largest_move_of_a_slab_atom_Å": 0.14, "wavenumbers_cm-1": "61 83 212 246 312 349 441 492 632 941 1235 2203", "poses_and_their_eV_above_it_on_the_structures_mesh": [["N to 2 Ir; C to 2 Ir", 0.0], ["C to 1 Ir; N to 1 Ir", 0.18], ["N to 2 Ir; C to 2 Ir; C to 1 Ir; N to 1 Ir", 0.19], ["N to 1 Ir; C to 1 Ir; C to 2 Ir; N to 2 Ir", 0.2]], "structure_Å": "N1 0.00 0.00 1.66; C2 0.72 -1.15 1.68; C3 0.78 -2.00 2.82; N4 0.90 -2.71 3.74; Ir(s) -0.83 -1.28 0.14; Ir(s) 0.54 1.13 0.09; Ir(s) 1.96 -1.31 0.07"}, "run_times": ["a search for a fragment's poses with the learned potential PET-MAD (100 atoms): 506 s on 16 vCPUs (AMD EPYC).", "relaxations with a learned potential, and not DFT (100 atoms): 18 s on one shared H100.", "rev-vdW-DF2 relaxation of a slab, 6 runs (96 to 100 atoms): 58 to 312 s each on 16 vCPUs (AMD EPYC, Intel Xeon).", "rev-vdW-DF2 single point on a slab, with a search for lower electronic states, 3 runs (96 to 100 atoms): 30 to 1,771 s each on 16 vCPUs (AMD EPYC, Intel Xeon).", "r²SCAN+rVV10 single point on a slab, with a search for lower electronic states, 2 runs (96 to 100 atoms): 206 to 290 s each on 16 vCPUs (AMD EPYC, Intel Xeon).", "optB88-vdW single point on a slab, with a search for lower electronic states, 2 runs (96 to 100 atoms): 52 to 150 s each on 16 vCPUs (AMD EPYC, Intel Xeon).", "RPBE single point on a slab, with a search for lower electronic states, 2 runs (96 to 100 atoms): 39 to 171 s each on 16 vCPUs (AMD EPYC, Intel Xeon).", "rev-vdW-DF2 force constants of an adsorbate by finite differences in the DFT code (100 atoms): 801 s on 16 vCPUs (AMD EPYC)."]}